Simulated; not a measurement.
{"formula": "HfO2", "space_group": "Pnma", "property": "phonon spectrum", "method": {"name": "harmonic phonons by finite displacements in r²SCAN", "program": "The DFT code for the forces and phonopy 4.13 for the interpolation, with our own scripts for the force constants and sums", "known_error": "In our tests of r²SCAN on insulators without moments, the highest optical frequency at Γ, without any longitudinal shift, was typically 1.3% from the measured one (91 crystals) and the entropy at 298 K 1.2% (62), with nine in ten within about 6 and 4%, but one soft polar mode was 30% too low."}, "notes": ["The force constants are from frozen waves at 9 distinct wavevectors, on a superlattice that is at least 12 Å across.", "The LO–TO splitting is from Born charges and ε∞ found by perturbation theory with r²SCAN.", "The sums over the modes are given whether or not the crystal survives to each temperature, and leave out anharmonicity and thermal expansion.", "An instability between the calculated wavevectors could be missed, as could a weak one to a uniform strain.", "The Debye temperature is that of a Debye spectrum with the same mean frequency, and can lie far from the usual one, which rests on the sound waves.", "The dispersion's lines are in the reciprocal axes of the conventional cell, and run from Γ up to the wave that doubles the primitive cell. A point with * is interpolated, which is least sure for the lowest branches, and can make a real mode imaginary. At ζ = 0 the longitudinal modes have their shift for that direction.", "Wavevectors q are in the reciprocal axes of the conventional cell.", "The values leave out spin–orbit coupling.", "The remaining notes are on the crystal's structure and ground state.", "The gap in r²SCAN is typically 20 to 30% too narrow, by our tests."], "values": {"has_imaginary_modes": false, "highest_frequency_cm-1": 708, "optical_frequencies_at_gamma_cm-1": [83, 108, 118, 121, 125, 164, 176, 211, 255, 262, 264, 307, 317, 361, 375, 381, 392, 409, 428, 456, 481, 522, 548, 561, 570, 578, 610, 611, 612, 636, 654, 665, 706], "frequencies_at_zone_boundary_cm-1": {"q = (0, 0, 1/2)": [55, 55, 77, 77, 114, 114, 131, 131, 169, 169, 229, 229, 292, 292, 298, 298, 371, 371, 405, 405, 428, 428, 521, 521, 533, 533, 578, 578, 590, 590, 611, 611, 663, 663, 708, 708], "q = (1/2, 0, 0)": [72, 72, 85, 85, 104, 104, 130, 130, 176, 176, 206, 206, 291, 291, 321, 321, 341, 341, 388, 388, 431, 431, 527, 527, 544, 544, 581, 581, 613, 613, 615, 615, 656, 656, 687, 687], "q = (1/2, 0, 1/2)": [92, 92, 96, 96, 116, 116, 119, 119, 195, 195, 200, 200, 298, 298, 301, 301, 346, 346, 379, 379, 438, 438, 502, 502, 531, 531, 591, 591, 611, 611, 620, 620, 670, 670, 689, 689], "q = (1/2, 1/2, 1/2)": [98, 98, 98, 98, 141, 141, 141, 141, 206, 206, 206, 206, 295, 295, 295, 295, 341, 341, 341, 341, 451, 451, 451, 451, 540, 540, 540, 540, 602, 602, 602, 602, 694, 694, 694, 694], "q = (0, 1/2, 1/2)": [101, 101, 122, 122, 137, 137, 145, 145, 176, 176, 235, 235, 266, 266, 294, 294, 356, 356, 382, 382, 456, 456, 470, 470, 526, 526, 552, 552, 588, 588, 615, 615, 678, 678, 692, 692], "q = (1/2, 1/2, 0)": [108, 108, 108, 108, 152, 152, 152, 152, 203, 203, 203, 203, 297, 297, 297, 297, 341, 341, 341, 341, 465, 465, 465, 465, 528, 528, 528, 528, 592, 592, 592, 592, 699, 699, 699, 699], "q = (0, 1/2, 0)": [112, 112, 119, 119, 126, 126, 138, 138, 207, 207, 214, 214, 279, 279, 322, 322, 383, 383, 386, 386, 394, 394, 496, 496, 511, 511, 529, 529, 601, 601, 634, 634, 654, 654, 701, 701]}, "dispersion_cm-1": {"(ζ, 0, 0)": {"ζ = 0": [0, 0, 0, 83, 108, 118, 121, 125, 176, 192, 211, 255, 262, 264, 317, 361, 361, 375, 392, 409, 428, 456, 481, 514, 548, 561, 570, 578, 610, 611, 612, 632, 636, 654, 665, 706], "ζ = 1/4*": [40, 50, 88, 96, 103, 104, 117, 124, 153, 198, 207, 235, 272, 283, 309, 335, 356, 374, 388, 408, 425, 429, 501, 537, 543, 550, 572, 580, 612, 612, 616, 621, 647, 655, 673, 701], "ζ = 1/2": [72, 72, 85, 85, 104, 104, 130, 130, 176, 176, 206, 206, 291, 291, 321, 321, 341, 341, 388, 388, 431, 431, 527, 527, 544, 544, 581, 581, 613, 613, 615, 615, 656, 656, 687, 687]}, "(0, ζ, 0)": {"ζ = 0": [0, 0, 0, 83, 108, 118, 121, 125, 164, 176, 211, 255, 262, 307, 317, 361, 375, 381, 392, 409, 428, 456, 481, 496, 522, 561, 570, 578, 610, 611, 612, 636, 643, 654, 665, 706], "ζ = 1/4*": [69, 74, 99, 100, 106, 157, 163, 167, 171, 174, 176, 232, 297, 302, 307, 333, 342, 367, 374, 426, 439, 444, 462, 491, 494, 534, 555, 579, 594, 612, 613, 622, 659, 663, 681, 701], "ζ = 1/2": [112, 112, 119, 119, 126, 126, 138, 138, 207, 207, 214, 214, 279, 279, 322, 322, 383, 383, 386, 386, 394, 394, 496, 496, 511, 511, 529, 529, 601, 601, 634, 634, 654, 654, 701, 701]}, "(0, 0, ζ)": {"ζ = 0": [0, 0, 0, 83, 108, 118, 121, 145, 164, 176, 211, 255, 264, 307, 317, 323, 361, 375, 381, 392, 428, 456, 481, 522, 548, 559, 561, 570, 578, 611, 612, 636, 646, 665, 702, 706], "ζ = 1/4*": [29, 37, 74, 75, 110, 118, 119, 136, 156, 199, 200, 249, 272, 302, 310, 311, 369, 370, 392, 399, 421, 448, 495, 525, 540, 547, 568, 575, 578, 611, 611, 619, 656, 665, 705, 707], "ζ = 1/2": [55, 55, 77, 77, 114, 114, 131, 131, 169, 169, 229, 229, 292, 292, 298, 298, 371, 371, 405, 405, 428, 428, 521, 521, 533, 533, 578, 578, 590, 590, 611, 611, 663, 663, 708, 708]}}, "density_of_states": {"bin_width_cm-1": 40, "percent_of_modes": [0, 2, 10, 10, 6, 5, 3, 6, 6, 6, 4, 5, 4, 6, 7, 7, 5, 7]}, "mean_frequency_cm-1": 376, "mean_frequency_by_element_cm-1": {"Hf": 163, "O": 483}, "debye_temperature_of_the_mean_frequency_K": 722, "widest_gap_cm-1": 0, "zero_point_energy_meV_per_atom": 70.0, "vibrational_free_energy_meV_per_atom": {"50 K": 70, "100 K": 68, "200 K": 60, "298 K": 44, "600 K": -39, "1000 K": -204}, "vibrational_entropy_J_per_K_mol_atoms": {"50 K": 1.2, "100 K": 4.6, "200 K": 12.0, "298 K": 18.6, "600 K": 33.3, "1000 K": 45.4}, "isochoric_heat_capacity_J_per_K_mol_atoms": {"50 K": 2.9, "100 K": 7.3, "200 K": 14.4, "298 K": 18.5, "600 K": 22.9, "1000 K": 24.2}, "isochoric_specific_heat_at_298_K_J_per_g_K": 0.264, "mean_on_site_force_constant_N_per_m": {"Hf": 361, "O": 241}, "rms_displacement_along_one_axis_at_298_K_Å": {"Hf": 0.054, "O": 0.069}, "rms_displacement_along_one_axis_at_0_K_Å": {"Hf": 0.027, "O": 0.051}, "rms_displacement_by_axis_at_298_K_Å": {"Hf": {"a": 0.053, "b": 0.055, "c": 0.054}, "O": {"a": 0.067, "b": 0.072, "c": 0.066}}}, "measured": ["Measured on HfO2 (P21/c): Debye temperature 484 K (polycrystal, from elastic constants, from sonic-resonance elastic moduli).", "Measured on HfO2 (P21/c): heat capacity 60.3 J/(mol K) (298.15 K, evaluated compilation).", "Measured on HfO2 (phase not stated): heat capacity 60.25 J/(mol K) (298.15 K).", "Measured on HfO2 (monoclinic, P21/c): highest zone-centre phonon 774 cm⁻¹ (highest Raman-active mode, Raman spectroscopy).", "Measured on HfO2 (P21/c): highest zone-centre phonon 773 cm⁻¹ (Raman scattering).", "Measured on HfO2 (phase not stated): standard entropy 59.44 J/(mol K), or 19.81 J/(K·mol of atoms) (298 K).", "Measured on HfO2 (monoclinic, P21/c): standard entropy 59.4 J/(mol K) (298 K).", "Measured on HfO2 (phase not stated): standard entropy 59.27 J/(mol K) (298.15 K)."], "structure": {"cell": {"a": 5.541, "b": 3.317, "c": 6.468}, "sites": [["Hf", "4c", 0.2479, 0.25, 0.109], ["O", "4c", 0.3602, 0.25, 0.4244], ["O", "4c", 0.4775, 0.25, 0.8404]], "relaxed_in": "r²SCAN", "starting_structure": "a calculated one from the Materials Project"}, "ground_state": {"method": "r²SCAN", "program": "dft", "energy_above_hull_meV_per_atom": 116, "magnetic_order": "none"}, "notes_on_the_results": {"notes": ["The optical frequencies at Γ are without the shift of the longitudinal modes, which takes none above the highest.", "The zone's boundary is listed only where a wave doubles the cell. The softest mode there has 89% of its kinetic energy on Hf and 11% on O, and moves the atoms mostly along b. Hf moves furthest.", "The spectrum has no gap wider than 6 cm⁻¹.", "The remaining notes are on the crystal's structure and ground state.", "The crystal lies 116 meV per atom above another structure of this formula, a measured one (COD 1528988) in space group P2_1/c."]}, "run_times": {"this_property": ["r²SCAN single point, 51 runs: from 15 s (12 atoms, 96 k-points) to 76 s (24 atoms, 48 k-points) on 4 vCPUs (AMD EPYC), summing to 39 min.", "r²SCAN single point, 18 runs (48 atoms, 24 k-points): 26 to 37 s each on 16 vCPUs (AMD EPYC), summing to 9.5 min.", "r²SCAN DFPT permittivity and Born charges with their ground state (12 atoms, 72 k-points, further k-points of its own for the field's response): 10 s on 16 vCPUs (AMD EPYC).", "phonopy, phonon spectrum and thermal properties from given force constants (12 atoms): 4 s on 4 vCPUs (AMD EPYC).", "phonopy, phonon density of states from given force constants (12 atoms): 3 s on 4 vCPUs (AMD EPYC).", "phonopy, phonon dispersion from given force constants (12 atoms): 3 s on 4 vCPUs (AMD EPYC).", "Together these used 5.2 vCPU-hours."]}}